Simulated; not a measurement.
{"formula": "HfVAl", "space_group": "Imma", "property": "plasma frequency and Fermi velocity", "method": {"name": "r²SCAN", "program": "The DFT code and BoltzTraP2 26.3.1", "known_error": "In our tests on 28 metals, its plasma frequencies missed the measured ones by 13% in the median and were mostly too high, most of all in the magnets Fe and FeSn, at 1.7 and 2.6 times the measured."}, "notes": ["BoltzTraP2 interpolated the bands from 441 irreducible k-points. The sums over the Fermi surface are at 300 K, without spin–orbit coupling. The plasma frequency is Drude's, unscreened. All electrons are taken to have one mean free path λ, which isn't calculated. Correlations that make electrons heavier are left out.", "These are the figures of the magnetic order that is given, and can change much with that order.", "The remaining notes are on the crystal's structure and ground state.", "r²SCAN can give a metal moments that are too large, or that the real one lacks, and can choose the wrong order.", "r²SCAN's large moments on V made several metals' volumes over 5% too large in our tests."], "values": {"plasma_frequency_eV": 2.28, "rms_fermi_velocity_1e5_m_per_s": 2.09, "resistivity_times_mean_free_path_1e-16_ohm_m2": 21.9, "lowest_plasma_frequency_eV": 1.67, "highest_plasma_frequency_eV": 2.58, "resistivity_times_mean_free_path_along_best_axis_1e-16_ohm_m2": 16.5, "resistivity_times_mean_free_path_along_worst_axis_1e-16_ohm_m2": 37.4}, "structure": {"cell": {"a": 5.237, "b": 5.282, "c": 7.549}, "sites": [["Hf", "4e", 0, 0.25, 0.6154], ["V", "4c", 0.25, 0.25, 0.25], ["Al", "4a", 0, 0, 0]], "relaxed_in": "r²SCAN", "starting_structure": "a calculated one from the Alexandria database"}, "ground_state": {"method": "r²SCAN", "program": "dft", "energy_above_hull_meV_per_atom": 16, "magnetic_order": "antiferromagnetic"}, "notes_on_the_results": {"notes": ["The plasma frequency is 2.58 eV along b, 2.49 along c and 1.67 along a, with a root mean square of 2.28. On their own k-mesh, these sums have 0.79 states per eV and atom at the Fermi level.", "The resistivity times λ is 16.5 × 10⁻¹⁶ Ω m² along b, 20.2 along c and 37.4 along a, with a harmonic mean of 21.9."]}, "run_times": {"this_property": ["r²SCAN single point with band energies, 5 runs (12 atoms, 420 k-points, spin-polarised): from 34 s (bands at 72 k-points) to 63 s (bands at 320 k-points) on 16 vCPUs (AMD EPYC), summing to 4.0 min.", "BoltzTraP2, band interpolation and Boltzmann transport, 3 runs (12 atoms, 16 bands): from 5 s (72 irreducible k-points) to 6 s (441 irreducible k-points) on 4 vCPUs (AMD EPYC), summing to 16 s.", "Together these used 65 vCPU-minutes."]}}